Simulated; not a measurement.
{"formula": "ZnMoN2", "space_group": "P6_3mc", "property": "effective masses", "method": {"name": "HSE06 with spin–orbit coupling for the electrons and without phonons, as the bare bands' conductivity masses, averaged over each edge's carriers at 300 K", "program": "dft"}, "notes": ["Coordinates of k are in the reciprocal axes of the conventional cell."], "caution": "Some of these results are doubtful; see the notes after them.", "structure": {"cell": {"a": 2.915, "c": 11.409}, "sites": [["Zn", "2b", "1/3", "2/3", 0], ["Mo", "2b", "1/3", "2/3", 0.2294], ["N", "2b", "1/3", "2/3", 0.6125], ["N", "2b", "1/3", "2/3", 0.8355]], "relaxed_in": "r²SCAN", "starting_structure": "a calculated one from the Materials Project"}, "values": {"electron_mass_mₑ": 0.44, "electron_mass_in_the_lightest_direction_mₑ": 0.29, "electron_mass_in_the_heaviest_direction_mₑ": 0.6, "electron_density_of_states_mass_mₑ": 1.1, "effective_density_of_conduction_states_at_300_K_per_cm3": 3e+19, "hole_mass_mₑ": 0.55, "hole_mass_in_the_lightest_direction_mₑ": 0.49, "hole_mass_in_the_heaviest_direction_mₑ": 0.59, "hole_density_of_states_mass_mₑ": 0.55, "effective_density_of_valence_states_at_300_K_per_cm3": 1e+19}, "ground_state": {"method": "r²SCAN", "program": "dft", "energy_above_hull_meV_per_atom": 8, "magnetic_order": "none"}, "notes_on_the_results": {"notes": ["Electrons at 300 K, from the DFT code's levels in HSE06, with spin–orbit coupling. The sums are on a k-mesh of 12,288 points, which is filled where there are carriers. HSE06's levels were found at 32 distinct points, and give a gap of 0.53 eV. The electrons lie in six valleys near k = (0.16, 0.16, 0). At the edge the first two levels, usually one band's two spins, lie 0.03 eV apart. The density-of-states mass allows for that, and the distance to the next band is taken from their mean.", "Over all their valleys, the conductivity mass is 0.60 mₑ in the ab plane and 0.29 along c, with a harmonic mean of 0.44. The density-of-states mass is 1.13 mₑ, and so the complexity factor is 4.1, which is that mass over the conductivity mass's harmonic mean in all three directions, both unrounded, to the power 3/2. Among the calculated states within 0.1 eV of the edge, the next band lies at least 1.26 eV higher at the same wavevector.", "Holes at 300 K, from the DFT code's levels in HSE06, without spin–orbit coupling, which in r²SCAN hardly moves the levels near the edge. The sums are on a k-mesh of 13,872 points, which is filled where there are carriers. HSE06's levels were found at 13 distinct points, and give a gap of 0.55 eV. The holes lie in one valley at Γ.", "Over all their valleys, the conductivity mass is 0.59 mₑ in the ab plane and 0.49 along c, with a harmonic mean of 0.55. The density-of-states mass is 0.55 mₑ, and so the complexity factor is 1.0, which is that mass over the conductivity mass's harmonic mean in all three directions, both unrounded, to the power 3/2. Among the calculated states within 0.1 eV of the edge, the next band lies at least 1.44 eV lower at the same wavevector.", "The remaining notes are on the crystal's structure and ground state.", "In r²SCAN, a gap as narrow as this crystal's is often half the real one, or less."], "on_the_method": {"known_error": "We have no test on so narrow a gap, and in our tests on 15 crystals without moments and with gaps over 1 eV, HSE06's electron masses were typically 10% from the measured ones, while holes' are less sure."}}, "run_times": {"this_property": ["HSE06 single point with band energies, 3 runs (8 atoms, 243 k-points): from 17 s (bands at 2 k-points) to 57 s (bands at 12 k-points) on 16 vCPUs (AMD EPYC), summing to 1.7 min.", "HSE06 single point (8 atoms, 243 k-points): 11 s on 16 vCPUs (AMD EPYC).", "r²SCAN single point with band energies, 7 runs (8 atoms, 98 k-points): from 2 s (bands at 2 k-points) to 6 s (bands at 50 k-points) on 4 vCPUs (AMD EPYC), summing to 26 s.", "r²SCAN+SOC single point with band energies, 2 runs (8 atoms, 98 k-points, bands at 50 k-points): 9 s each on 16 vCPUs (AMD EPYC).", "r²SCAN+SOC single point with band energies, 6 runs (8 atoms, 98 k-points): from 17 s (bands at 8 k-points) to 42 s (bands at 16 k-points) on 4 vCPUs, summing to 2.6 min.", "HSE06+SOC single point with band energies, 4 runs (8 atoms, 98 k-points): from 56 s (bands at 1 k-point) to 5.5 min (bands at 14 k-points) on 16 vCPUs (AMD EPYC), summing to 12 min.", "Together these used 3.9 vCPU-hours."]}}